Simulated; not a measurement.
{"formula": "Ta3MoCr8", "space_group": "P3m1", "property": "Bader charges", "method": {"name": "r²SCAN, with Bader's analysis of the density", "program": "our DFT code", "known_error": "In our tests on over 100 crystals, our DFT code's and VASP's mean charges of an element differed by 0.01 e in the median, and by about 0.3 e at most, in perchlorates, where our DFT code's match a calculation with all the electrons."}, "notes": ["Sites are numbered by element in the order of the structure's list, and are given only where an element's atoms differ by 0.05 e or more.", "A Bader charge is not an oxidation state: in a salt it's usually smaller, and in an alloy it also counts how the atoms share the space.", "Our own script averages the atoms' charges, and gives any maximum of the density on a bond between two like atoms of a non-metal or metalloid to those atoms.", "Electrons between the atoms, as in an electride, count as an atom's unless the density has a maximum there.", "The values leave out spin–orbit coupling.", "The remaining notes are on the crystal's structure and ground state.", "r²SCAN puts the magnetic metals Cr, Fe and Co too low in energy beside many of their compounds, so one that has been made can seem unstable, most of all where that element is among its competing phases."], "structure": {"cell": {"a": 4.851, "c": 7.947}, "sites": [["Ta", "1a", 0, 0, 0], ["Ta", "1a", 0, 0, 0.3832], ["Ta", "1b", "1/3", "2/3", 0.5054], ["Mo", "1b", "1/3", "2/3", 0.8864], ["Cr", "1c", "2/3", "1/3", 0.4454], ["Cr", "1c", "2/3", "1/3", 0.9421], ["Cr", "3d", 0.4966, 0.5034, 0.1927], ["Cr", "3d", 0.8365, 0.1635, 0.6948]], "relaxed_in": "r²SCAN", "starting_structure": "a calculated one from the Alexandria database"}, "values": {"mean_charges_e": {"Ta": 0.76, "Mo": -0.02, "Cr": -0.28}, "charges_of_unlike_sites_e": {"Cr1": -0.37, "Cr2": -0.25, "Cr3": -0.3, "Cr4": -0.25}, "mean_basin_volumes_Å3": {"Ta": 15.1, "Mo": 16.5, "Cr": 12.5}}, "ground_state": {"method": "r²SCAN", "program": "our DFT code", "energy_above_hull_meV_per_atom": 179, "magnetic_order": "none"}, "run_times": {"this_property": ["Our DFT code, r²SCAN single point with Bader charges (12 atoms, 700 k-points): 85 s on 4 vCPUs (AMD EPYC)."]}}